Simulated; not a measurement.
{"series": "Ions by the loss of X from SiCl2BrX, in the gas", "what_changes": "the ligand X", "about": "These values are gathered from the members' own records, and the series may have further members that aren't given here. A pair of members is compared in the methods that have both. The methods disagree on it if two put it in opposite orders, each by more than any stated margin, and it's otherwise too close to tell if one is within that margin. Signs are counted likewise. A percentage is null where the mean size is within the margin. Agreement between methods doesn't show that they're right.", "quantities": [{"quantity": "the threshold at 0 K of dissociative attachment, with the electron on what is lost, in eV", "methods_and_checks": ["A threshold is the least energy that an electron has to bring for the parts at rest, with no barrier or resonance calculated, and a negative one means that the step gives out energy. Single points in PySCF, in a triple-zeta basis with diffuse functions (quadruple zeta for CCSD(T)), on ωB97X-D3(BJ) structures, with a shared spin–orbit shift and, unless the value is vertical, zero-point energy. A member may never have been made. Each ion has the lowest form that any start reached. Other isomers weren't searched for, and may lie lower. Thresholds of attachment aren't checked against measurements."], "members": [{"member": "e⁻ + SiHCl2Br → SiCl2Br + H⁻ (X = H)", "ωB97M-V": 3.1, "PBE0-D3(BJ)": 3.04, "r²SCAN-D4": 2.94, "B2GP-PLYP-D3(BJ)": 3.23, "CCSD(T)": 3.16}, {"member": "e⁻ + SiFCl2Br → SiCl2Br + F⁻ (X = F)", "ωB97M-V": 3.23, "PBE0-D3(BJ)": 3.03, "r²SCAN-D4": 3.07, "B2GP-PLYP-D3(BJ)": 3.1, "CCSD(T)": 3.25}, {"member": "e⁻ + SiCl2BrI → SiCl2Br + I⁻ (X = I)", "ωB97M-V": 0.1, "PBE0-D3(BJ)": 0.04, "r²SCAN-D4": -0.09, "B2GP-PLYP-D3(BJ)": 0.12, "CCSD(T)": 0.07}], "agreement": {"margin": 0.05, "all methods": {"on_each_member's_sign": {"agree": 2, "disagree": 1}, "on_each_pair's_order": {"agree": 2, "disagree": 1}}, "PBE0-D3(BJ) against ωB97M-V": {"on_each_member's_sign": {"agree": 2, "disagree": 0, "too_close_to_tell": 1}, "on_each_pair's_order": {"agree": 2, "disagree": 0, "too_close_to_tell": 1}, "mean_difference": -0.107, "mean_absolute_difference_as_percent_of_the_mean_size": 5.0, "mean_absolute_difference_in_changes_between_members_as_percent_of_their_mean_size": 4.5}, "r²SCAN-D4 against ωB97M-V": {"on_each_member's_sign": {"agree": 2, "disagree": 1}, "on_each_pair's_order": {"agree": 3, "disagree": 0}, "mean_difference": -0.17, "mean_absolute_difference_as_percent_of_the_mean_size": 7.9, "mean_absolute_difference_in_changes_between_members_as_percent_of_their_mean_size": 1.0}, "B2GP-PLYP-D3(BJ) against ωB97M-V": {"on_each_member's_sign": {"agree": 3, "disagree": 0}, "on_each_pair's_order": {"agree": 2, "disagree": 1}, "mean_difference": 0.00667, "mean_absolute_difference_as_percent_of_the_mean_size": 4.4, "mean_absolute_difference_in_changes_between_members_as_percent_of_their_mean_size": 8.3}, "CCSD(T) against ωB97M-V": {"on_each_member's_sign": {"agree": 3, "disagree": 0}, "on_each_pair's_order": {"agree": 3, "disagree": 0}, "mean_difference": 0.0167, "mean_absolute_difference_as_percent_of_the_mean_size": 1.7, "mean_absolute_difference_in_changes_between_members_as_percent_of_their_mean_size": 2.9}}}, {"quantity": "the threshold at 0 K of dissociative ionisation, in eV", "methods_and_checks": ["A threshold is the least energy that an electron has to bring for the parts at rest, with no barrier or resonance calculated, and a negative one means that the step gives out energy. Single points in PySCF, in a triple-zeta basis with diffuse functions (quadruple zeta for CCSD(T)), on ωB97X-D3(BJ) structures, with a shared spin–orbit shift and, unless the value is vertical, zero-point energy. A member may never have been made. Each ion has the lowest form that any start reached. Other isomers weren't searched for, and may lie lower. The check that follows covers only the members that are marked as within it. On 16 measured thresholds of dissociative ionisation (of halomethanes, three hydrides and three carbonyls), ωB97M-V is off by a mean of 0.25 eV (2.1%), which passes the limit of 3% that was set beforehand, as do its trends."], "members": [{"member": "e⁻ + SiHCl2Br → SiCl2Br⁺ + H + 2 e⁻ (X = H)", "ωB97M-V": 11.54, "PBE0-D3(BJ)": 11.48, "r²SCAN-D4": 11.5, "B2GP-PLYP-D3(BJ)": 11.48, "CCSD(T)": 11.62}, {"member": "e⁻ + SiFCl2Br → SiCl2Br⁺ + F + 2 e⁻ (X = F)", "ωB97M-V": 14.24, "PBE0-D3(BJ)": 14.11, "r²SCAN-D4": 14.24, "B2GP-PLYP-D3(BJ)": 14.19, "CCSD(T)": 14.34}, {"member": "e⁻ + SiCl2BrI → SiCl2Br⁺ + I + 2 e⁻ (X = I)", "ωB97M-V": 10.7, "PBE0-D3(BJ)": 10.86, "r²SCAN-D4": 10.79, "B2GP-PLYP-D3(BJ)": 10.77, "CCSD(T)": 10.75}], "agreement": {"margin": 0.05, "all methods": {"on_each_member's_sign": {"agree": 3, "disagree": 0}, "on_each_pair's_order": {"agree": 3, "disagree": 0}}, "PBE0-D3(BJ) against ωB97M-V": {"on_each_member's_sign": {"agree": 3, "disagree": 0}, "on_each_pair's_order": {"agree": 3, "disagree": 0}, "mean_difference": -0.01, "mean_absolute_difference_as_percent_of_the_mean_size": 1.0, "mean_absolute_difference_in_changes_between_members_as_percent_of_their_mean_size": 8.2}, "r²SCAN-D4 against ωB97M-V": {"on_each_member's_sign": {"agree": 3, "disagree": 0}, "on_each_pair's_order": {"agree": 3, "disagree": 0}, "mean_difference": 0.0167, "mean_absolute_difference_as_percent_of_the_mean_size": 0.4, "mean_absolute_difference_in_changes_between_members_as_percent_of_their_mean_size": 3.7}, "B2GP-PLYP-D3(BJ) against ωB97M-V": {"on_each_member's_sign": {"agree": 3, "disagree": 0}, "on_each_pair's_order": {"agree": 3, "disagree": 0}, "mean_difference": -0.0133, "mean_absolute_difference_as_percent_of_the_mean_size": 0.5, "mean_absolute_difference_in_changes_between_members_as_percent_of_their_mean_size": 3.7}, "CCSD(T) against ωB97M-V": {"on_each_member's_sign": {"agree": 3, "disagree": 0}, "on_each_pair's_order": {"agree": 3, "disagree": 0}, "mean_difference": 0.0767, "mean_absolute_difference_as_percent_of_the_mean_size": 0.6, "mean_absolute_difference_in_changes_between_members_as_percent_of_their_mean_size": 1.4}}}, {"quantity": "the threshold at 0 K of dissociative attachment, with the electron on what remains, in eV", "methods_and_checks": ["A threshold is the least energy that an electron has to bring for the parts at rest, with no barrier or resonance calculated, and a negative one means that the step gives out energy. Single points in PySCF, in a triple-zeta basis with diffuse functions (quadruple zeta for CCSD(T)), on ωB97X-D3(BJ) structures, with a shared spin–orbit shift and, unless the value is vertical, zero-point energy. A member may never have been made. Each ion has the lowest form that any start reached. Other isomers weren't searched for, and may lie lower. Thresholds of attachment aren't checked against measurements."], "members": [{"member": "e⁻ + SiHCl2Br → SiCl2Br⁻ + H (X = H)", "ωB97M-V": 0.77, "PBE0-D3(BJ)": 0.76, "r²SCAN-D4": 0.85, "B2GP-PLYP-D3(BJ)": 0.82, "CCSD(T)": 0.88}, {"member": "e⁻ + SiFCl2Br → SiCl2Br⁻ + F (X = F)", "ωB97M-V": 3.47, "PBE0-D3(BJ)": 3.39, "r²SCAN-D4": 3.59, "B2GP-PLYP-D3(BJ)": 3.54, "CCSD(T)": 3.6}, {"member": "e⁻ + SiCl2BrI → SiCl2Br⁻ + I (X = I)", "ωB97M-V": -0.07, "PBE0-D3(BJ)": 0.14, "r²SCAN-D4": 0.14, "B2GP-PLYP-D3(BJ)": 0.11, "CCSD(T)": 0.02}], "agreement": {"margin": 0.05, "all methods": {"on_each_member's_sign": {"agree": 2, "disagree": 1}, "on_each_pair's_order": {"agree": 3, "disagree": 0}}, "PBE0-D3(BJ) against ωB97M-V": {"on_each_member's_sign": {"agree": 2, "disagree": 1}, "on_each_pair's_order": {"agree": 3, "disagree": 0}, "mean_difference": 0.04, "mean_absolute_difference_as_percent_of_the_mean_size": 7.0, "mean_absolute_difference_in_changes_between_members_as_percent_of_their_mean_size": 8.2}, "r²SCAN-D4 against ωB97M-V": {"on_each_member's_sign": {"agree": 2, "disagree": 1}, "on_each_pair's_order": {"agree": 3, "disagree": 0}, "mean_difference": 0.137, "mean_absolute_difference_as_percent_of_the_mean_size": 9.5, "mean_absolute_difference_in_changes_between_members_as_percent_of_their_mean_size": 3.7}, "B2GP-PLYP-D3(BJ) against ωB97M-V": {"on_each_member's_sign": {"agree": 2, "disagree": 1}, "on_each_pair's_order": {"agree": 3, "disagree": 0}, "mean_difference": 0.1, "mean_absolute_difference_as_percent_of_the_mean_size": 7.0, "mean_absolute_difference_in_changes_between_members_as_percent_of_their_mean_size": 3.7}, "CCSD(T) against ωB97M-V": {"on_each_member's_sign": {"agree": 2, "disagree": 0, "too_close_to_tell": 1}, "on_each_pair's_order": {"agree": 3, "disagree": 0}, "mean_difference": 0.11, "mean_absolute_difference_as_percent_of_the_mean_size": 7.7, "mean_absolute_difference_in_changes_between_members_as_percent_of_their_mean_size": 1.1}}}]}